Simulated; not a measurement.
{"formula": "Ru2Sn3", "space_group": "P-4c2", "property": "core-level shift in X-ray photoemission", "of": {"line": "Ru 3d", "reference": "ruthenium, in space group 194"}, "method": {"name": "r²SCAN without spin–orbit coupling, with a core electron lifted to the Fermi level on one atom in a supercell of 40 atoms, and the valence electrons relaxed (ΔSCF). Our own script subtracts the reference crystal's result", "program": "VASP 6.6.1", "known_error": "In our tests on 43 lines of metals it missed the measured shifts by 0.3 eV on average, and Pd's and Pt's in intermetallics were about 0.6 too high."}, "notes": ["The sites of Ru are numbered as the structure lists them, and a value without a site is the mean over its atoms.", "A positive shift is a higher binding energy than the reference's. The initial-state part is from the level's depth in the ground state, and the screening part is positive where the hole is screened less well than in the reference. Satellites, vibrations and surfaces are left out.", "The level's depth is from the crystal's own cell, and the screening part from two runs of the supercell with the same settings, with the hole and without. There the hole's atom is a species of its own, and the others may have softer PAW files.", "The reference was calculated at its measured structure."], "caution": "The crystal's structure or ground state is in some doubt; see the notes after the results.", "structure": {"cell": {"a": 6.196, "c": 9.973}, "sites": [["Ru", "2a", 0, 0, 0.25], ["Ru", "2d", 0.5, 0.5, 0], ["Ru", "4i", 0, 0.5, 0.1238], ["Sn", "4e", 0.3205, 0.3205, 0.25], ["Sn", "8j", 0.1582, 0.2782, 0.9159]], "relaxed_in": "r²SCAN", "starting_structure": "a measured one from the Crystallography Open Database"}, "values": {"binding_energy_from_the_fermi_level_eV": 279.46, "binding_energy_shift_eV": -0.54, "initial_state_part_eV": -0.77, "screening_part_eV": 0.24, "binding_energy_from_the_fermi_level_by_site_eV": {"Ru1": 279.4, "Ru2": 279.54, "Ru3": 279.46}, "binding_energy_shift_by_site_eV": {"Ru1": -0.6, "Ru2": -0.46, "Ru3": -0.54}, "initial_state_part_by_site_eV": {"Ru1": -0.9, "Ru2": -0.63, "Ru3": -0.78}, "screening_part_by_site_eV": {"Ru1": 0.3, "Ru2": 0.17, "Ru3": 0.23}, "counted_from": "the Fermi level", "reference_counted_from": "the Fermi level"}, "ground_state": {"method": "r²SCAN", "program": "our DFT code", "energy_above_hull_meV_per_atom": 0, "magnetic_order": "none"}, "notes_on_the_results": {"notes": ["The remaining notes are on the crystal's structure and ground state.", "The ground state's bands, in r²SCAN, touch or overlap only slightly, and that functional can close a real gap.", "Spin–orbit coupling takes the ground state's density of states at the Fermi level from 0.04 to 0.00 per eV per atom."]}, "run_times": {"this_property": ["VASP, r²SCAN ground state with its core levels, 2 runs: 35 s (2 atoms, 9,216 k-points) and 8.7 min (20 atoms, 256 k-points) on 16 vCPUs (AMD EPYC).", "VASP, r²SCAN ΔSCF core-level binding energy from a ground state and a core-hole run, 4 runs: from 6.6 min to 8.5 min (both of those: 40 atoms, 36 k-points) on 16 vCPUs (AMD EPYC), summing to 30 min.", "Together these used 11 vCPU-hours.", "Its runs, timed or not, include those on its reference."]}}